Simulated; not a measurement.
{"formula": "CaSnO3", "space_group": "Pnma", "property": "point defect", "of": {"defect": "V on Sn's site"}, "method": {"name": "HSE06 supercell at one k-point, with the atoms held where r²SCAN left them after a search in PBEsol, and corrected for its size", "program": "VASP 6.6.1, with our DFT code for the band gap and the permittivities, and pydefect 0.10.1 for the correction", "known_error": "Twelve levels of V to Ni in five semiconductors, none an oxide or halide, lay 0.2 eV too near the valence band on average and up to 0.75."}, "notes": ["Charges from +2 to −1 were calculated, in a supercell of 80 atoms whose images lie 11.0 Å apart. There, at one mean-value k-point, away from Γ, VASP relaxed 15 defect structures with PBEsol, and then, with r²SCAN, the best at each charge that the defect held. A relaxation stops, often at its first step in the second functional, once it is predicted to gain under 4 meV more in the first or 8 meV in the second, and that gain is counted. One that runs out of steps may have up to 50 meV left. The size correction (after Kumagai and Oba) uses a static permittivity of 14 to 21 by axis.", "VASP then ran HSE06 on four of the defect's structures and on the perfect cell, with the atoms held. Those are the states that were stable in r²SCAN or might become so, and the hybrid hasn't tested any other charge. The valence-band top is the perfect cell's highest level, moved by r²SCAN's step from its k-point to the true top, and the gap of 4.2 eV is HSE06's by our DFT code. These values leave out spin–orbit coupling, which hardly changes the ground state's gap.", "Where V has a partly filled d or f shell, its levels are less sure, since its structures and spins are r²SCAN's, and a hybrid too can misplace such a shell.", "Only the nearest neighbours are listed, so longer bonds may be left out.", "The remaining notes are on the crystal's structure and ground state.", "The gap in r²SCAN is typically 20 to 30% too narrow, by our tests."], "caution": "Some of these results are doubtful; see the notes after them.", "structure": {"cell": {"a": 5.684, "b": 7.894, "c": 5.513}, "sites": [["Ca", "4c", 0.0533, 0.25, 0.4859], ["Sn", "4a", 0, 0, 0], ["O", "4c", 0.4614, 0.25, 0.6036], ["O", "8d", 0.2013, 0.5543, 0.6979]], "relaxed_in": "r²SCAN", "starting_structure": "a measured one from the Crystallography Open Database"}, "values": {"host_band_gap_eV": 4.19, "stable_charges": [1, 0, -1], "transition_levels": [{"charges": "+1/0", "above_valence_band_eV": 2.12, "below_conduction_band_eV": 2.06}, {"charges": "0/-1", "above_valence_band_eV": 3.22, "below_conduction_band_eV": 0.97}]}, "ground_state": {"method": "r²SCAN", "program": "our DFT code", "energy_above_hull_meV_per_atom": 0, "magnetic_order": "none"}, "notes_on_the_results": {"notes": ["As the Fermi level rises through the gap, the defect's charge goes from +1 to 0, then −1. (+1/0) lies 2.12 eV above the valence-band top and 2.06 eV below the conduction-band bottom. (0/−1) lies 3.22 eV above the valence-band top and 0.97 eV below the conduction-band bottom.", "Counting from the valence-band top, the study from r²SCAN's energies, in the same gap, has (+1/0) at 2.77 eV; (0/−1) at 3.64 eV.", "At a charge of +1, it has 6 O at 1.91 Å, where Sn had 6 O at 2.06 Å. At a charge of 0, with one unpaired electron and 92% of the atoms' spin on one V, it has 6 O at 1.92 to 2.00 Å, where Sn had 6 O at 2.06 Å. At a charge of −1, with two unpaired electrons and 97% of the atoms' spin on one V, it has 6 O at 2.02 to 2.08 Å, where Sn had 6 O at 2.06 Å.", "At a charge of +2, HSE06 leaves a force of 0.7 eV/Å, net of any in the perfect cell, on an atom of a localised state that misses being stable by 0.21 eV, so that state might gain up to some tenths of an eV by relaxing.", "HSE06 often makes so wide a gap too narrow, by a few tenths of an eV or, in the widest, by over 2 eV, so levels may lie further from one edge or both than is given, and one just inside the true gap may be missed."]}, "run_times": {"this_property": ["Our DFT code, r²SCAN single point (20 atoms, 36 k-points): 11 s on 4 vCPUs (AMD EPYC).", "Our DFT code, HSE06 single point with band energies (20 atoms, 24 k-points, bands at 3 k-points): 56 s on 16 vCPUs (AMD EPYC).", "Our DFT code, r²SCAN single point with band energies (20 atoms, 90 k-points, bands at 4 k-points): 15 s on 4 vCPUs (AMD EPYC).", "Our DFT code, r²SCAN DFPT Γ-point phonons, permittivity and Born charges with their ground state (20 atoms, 36 k-points, further k-points of its own for the field's response): 36 s on 16 vCPUs (AMD EPYC).", "pydefect, finite-size charge corrections, 18 runs: 2 to 3 s each on 4 vCPUs (AMD EPYC), summing to 40 s.", "Its runs, timed or not, include those on the perfect crystal, and the semilocal search for the defect's structures."]}}